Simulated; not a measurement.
{"formula": "ZrTaB2", "space_group": "Amm2", "property": "electric field gradients and quadrupole couplings", "method": {"name": "r²SCAN", "program": "dft", "known_error": "In our tests on 74 crystals, 83 quadrupole couplings of various elements lay typically 10% from the measured ones, and within 25% four times in five, though small ones can be far off."}, "notes": ["The gradients are for atoms at rest. Vzz is the tensor's principal value of largest size. A coupling is the size of eQVzz/h, for the isotope's tabulated quadrupole moment Q (Stone, IAEA, INDC(NDS)-0833, 2021). A site's number counts its element's sites in the structure's order.", "Spin–orbit coupling is left out, which can move the gradients at and beside Ta. In our tests it moved some heavy elements' by next to nothing, and Bi's in Bi₂Se₃ by over half."], "caution": "Some of these results are doubtful; see the notes after them.", "values": {"sites": {"Zr": {"Vzz_1e21_V_per_m2": -2.74, "asymmetry": 0.33, "isotope": "91Zr", "quadrupole_coupling_size_MHz": 11.6, "highest_NQR_line_MHz": 3.42}, "Ta": {"Vzz_1e21_V_per_m2": -12.0, "asymmetry": 0.02, "isotope": "181Ta", "quadrupole_coupling_size_MHz": 919, "highest_NQR_line_MHz": 197}, "B1": {"Vzz_1e21_V_per_m2": 0.2, "asymmetry": 0.7, "Vzz_axis": "along a", "isotope": "11B", "quadrupole_coupling_size_MHz": 0.192, "highest_NQR_line_MHz": 0.104}, "B2": {"Vzz_1e21_V_per_m2": -0.43, "asymmetry": 0.31, "Vzz_axis": "along b", "isotope": "11B", "quadrupole_coupling_size_MHz": 0.421, "highest_NQR_line_MHz": 0.214}}}, "structure": {"cell": {"a": 3.173, "b": 3.399, "c": 9.15}, "sites": [["Zr", "2a", 0, 0, 0], ["Ta", "2b", 0.5, 0, 0.2867], ["B", "2a", 0, 0, 0.7073], ["B", "2b", 0.5, 0, 0.6009]], "relaxed_in": "r²SCAN", "starting_structure": "a guess, made by putting other elements into a known structure and scaling its cell"}, "ground_state": {"method": "r²SCAN", "program": "dft", "energy_above_hull_meV_per_atom": 52, "magnetic_order": "none"}, "notes_on_the_results": {"notes": ["By Löwdin's projections, B1's p orbital along the axis of Vzz holds 0.83 electrons, and the two across it 0.93 each on average; B2's p orbital along the axis of Vzz holds 0.94 electrons, and the two across it 0.86 each on average. These counts move charge from anions to cations, so they compare only between sites with like neighbours, and to about 0.03 electron. In our tests an imbalance of under 0.2 electron followed the gradient poorly.", "At Zr and Ta, a coarser mesh of k-points may change the gradient by up to a quarter, or by 0.04 × 10²¹ V/m² where it is small."]}, "run_times": {"this_property": ["r²SCAN single point with electric field gradients, 2 runs (4 atoms): 12 s (8,208 k-points) and 30 s (21,168 k-points) on 16 vCPUs (AMD EPYC).", "r²SCAN single point (4 atoms, 4,224 k-points): 28 s on 4 vCPUs (AMD EPYC).", "Together these used 13 vCPU-minutes."]}}